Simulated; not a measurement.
{"formula": "Hf3Co7Ni2", "space_group": "R-3m", "property": "plasma frequency and Fermi velocity", "method": {"name": "r²SCAN", "program": "The DFT code and BoltzTraP2 26.3.1", "known_error": "In our tests on 28 metals, its plasma frequencies missed the measured ones by 13% in the median and were mostly too high, most of all in the magnets Fe and FeSn, at 1.7 and 2.6 times the measured."}, "notes": ["BoltzTraP2 interpolated the bands from 396 irreducible k-points. The sums over the Fermi surface are at 300 K, without spin–orbit coupling. The plasma frequency is Drude's, unscreened. All electrons are taken to have one mean free path λ, which isn't calculated. Correlations that make electrons heavier are left out.", "These are the figures of the magnetic order that is given, and can change much with that order.", "The remaining notes are on the crystal's structure and ground state.", "r²SCAN puts the magnetic metals Cr, Fe and Co too low in energy beside many of their compounds, so one that has been made can seem unstable, most of all where that element is among its competing phases.", "r²SCAN can give a metal moments that are too large, or that the real one lacks, and can choose the wrong order."], "values": {"plasma_frequency_eV": 3.06, "rms_fermi_velocity_1e5_m_per_s": 3.03, "resistivity_times_mean_free_path_1e-16_ohm_m2": 17.5, "lowest_plasma_frequency_eV": 2.8, "highest_plasma_frequency_eV": 3.18, "resistivity_times_mean_free_path_along_best_axis_1e-16_ohm_m2": 15.4, "resistivity_times_mean_free_path_along_worst_axis_1e-16_ohm_m2": 23.9, "spin_polarisation_of_current_percent": 32}, "structure": {"cell": {"a": 4.716, "c": 24.407}, "sites": [["Hf", "3a", 0, 0, 0], ["Hf", "6c", 0, 0, 0.1374], ["Co", "3b", 0, 0, 0.5], ["Co", "18h", 0.1664, 0.8336, 0.2512], ["Ni", "6c", 0, 0, 0.3333]], "relaxed_in": "r²SCAN", "starting_structure": "a calculated one from the Alexandria database"}, "ground_state": {"method": "r²SCAN", "program": "dft", "energy_above_hull_meV_per_atom": 49, "magnetic_order": "ferromagnetic"}, "notes_on_the_results": {"notes": ["The plasma frequency is 3.18 eV in the ab plane and 2.80 along c, with a root mean square of 3.06.", "The resistivity times λ is 15.4 × 10⁻¹⁶ Ω m² in the ab plane and 23.9 along c, with a harmonic mean of 17.5.", "The mean plasma frequency is 2.48 eV for the majority spin and 1.78 eV for the minority spin, which add in squares. In these sums the two spins have 0.21 and 0.30 states per eV and atom, with root-mean-square velocities of 3.85 and 2.29 × 10⁵ m/s. With one relaxation time, the current's spin polarisation is 32%, in favour of the majority spin."]}, "run_times": {"this_property": ["r²SCAN single point with band energies, 6 runs (12 atoms, 578 k-points, spin-polarised): from 22 s (bands at 58 k-points) to 53 s (bands at 320 k-points) on 16 vCPUs (AMD EPYC), summing to 3.4 min.", "BoltzTraP2, band interpolation and Boltzmann transport, 3 runs (12 atoms): from 5 s (17 bands, 58 irreducible k-points) to 6 s (18 bands, 396 irreducible k-points) on 4 vCPUs (AMD EPYC), summing to 16 s.", "Together these used 56 vCPU-minutes."]}}